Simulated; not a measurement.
{"material": "monolayer SnSe on AuIn₂(111)", "family": "contacts to monolayer semiconductors", "design": {"channel": "SnSe", "contact": "AuIn2", "face": null}, "system": "monolayer SnSe on AuIn₂(111)", "channel": "SnSe", "contact": "AuIn₂", "contact_structure": "fluorite", "contact_face": "(111)", "method": "One unstrained sheet on a slab of the contact, relaxed in r²SCAN+rVV10 by our DFT code, with 0.1 eV of Gaussian smearing, from a structure that the learned potential PET-MAD had chosen and relaxed. The free sheet's HSE06 band edges, with spin–orbit shifts from r²SCAN in VASP, are placed by the electrostatic potential at the sheet's innermost atoms. The values are the cells' weighted mean.", "check_against_measurements": {"summary": "Against published spectra of 18 monolayers on clean conductors (such as those of Bruix et al.), hole barriers were 0.20 eV off (root mean square, and 0.64 at worst), and the change from one channel to another 0.13 eV off, while three monolayer transistors' electron barriers (Xing et al. and Liu et al.) were 0.16 to 0.63 eV under the calculated ones. The change from one contact to another is much less sure: in those spectra it was 0.23 eV off, no better than predicting no change (0.20), and in devices, mostly of thicker flakes that were calculated as one sheet, it was 0.34 eV off against 0.42, a gain that rests on one laboratory's series, with only 5 of 14 large calculated changes measured at half their size or more. One more measured contact gave no result, as its relaxation didn't settle. A later comparison, with one spectrum each of MoSSe, WSSe, PtTe₂, phosphorene, arsenene and PbI₂ (such as that of Sakano et al.), was worse: their hole barriers were 0.38 eV off (0.73 for phosphorene), and a change of channel 0.41 eV, against 0.73 for predicting none. Beyond those, only the dichalcogenides of Mo and W, PtSe₂, InSe and GaSe were compared. The other properties, the metallic compounds and most of the other contacts weren't.", "properties": {"electron barrier": {"bar": "missed, with an error of 0.23 eV in a change of contact in spectra, against 0.20 for predicting no change, though it met the bar in devices and, over all the spectra, for a change of channel", "least_change_taken_as_resolved": "0.45 eV"}, "hole barrier": {"bar": "missed, with an error of 0.23 eV in a change of contact in spectra, against 0.20 for predicting no change, though it met the bar in devices and, over all the spectra, for a change of channel", "least_change_taken_as_resolved": "0.45 eV"}}, "failed": {"a barrier's change between two contacts, against spectra": "an error in a change of 0.23 eV, against a bar of 0.40 and 0.20 for predicting no change, though it beat that against devices"}}, "limits": "This is an ideal, clean and static contact to an undoped sheet, unlike a metal that is evaporated straight onto one. The free sheet's edges are moved rigidly, which leaves out the contact's screening of the gap and the mixing of their states. Barriers read from transistors can be far lower. Only pure Fe, Co and Ni have spin, and no charge density wave is looked for, though a contact's free top layer can relax into one. The sheet can shift one thin slab's work function by up to about 0.3 eV.", "definitions": "The electron barrier is the sheet's conduction edge less the Fermi level, and the hole barrier the Fermi level less its valence edge. The spacing is between the two facing planes of atoms. The work of separation parts the two without letting either relax.", "free_sheet": {"structure": "puckered", "lattice_A": [4.163, 4.5], "ionisation_energy_eV": 4.752, "electron_affinity_eV": 3.206}, "values": {"electron_barrier_eV": 0.656, "hole_barrier_eV": 0.889, "work_function_of_slab_underside_eV": 4.208, "vacuum_level_change_on_adding_sheet_eV": -0.134, "rigid_work_of_separation_J_per_m2": 0.672, "spacing_between_outer_planes_A": 2.645}, "cells": [{"contact_thickness": "9 planes", "contact_strains": [0.0414, -0.0251], "area_A2": 37.47, "weight": 0.5, "values": {"electron_barrier_eV": 0.667, "hole_barrier_eV": 0.878, "work_function_of_slab_underside_eV": 4.207, "vacuum_level_change_on_adding_sheet_eV": -0.122, "rigid_work_of_separation_J_per_m2": 0.672, "spacing_between_outer_planes_A": 2.644}, "largest_force_eV_per_A": 0.035, "structure_from_learned_potential": {"cell_A": [[0.0, 4.5, 0.0], [-8.326, 0.0, 0.0], [0.0, 0.0, 28.915]], "symbols": ["Sn", "Sn", "Se", "Se", "Sn", "Sn", "Se", "Se", "In", "In", "Au", "Au", "In", "In", "In", "In", "Au", "Au", "In", "In", "In", "In", "Au", "Au", "In", "In"], "positions_A": [[-13.874, 4.23, 18.822], [-11.733, 6.333, 21.886], [-13.75, 4.477, 21.703], [-11.682, 6.694, 19.093], [-9.625, 4.063, 19.011], [-7.469, 6.372, 21.915], [-9.592, 4.496, 21.668], [-7.484, 6.705, 19.193], [-4.032, 2.206, 16.28], [0.01, 0.056, 16.322], [-1.334, 2.28, 15.414], [-5.56, -0.035, 15.682], [-2.775, 0.0, 14.533], [-6.939, 2.25, 14.533], [-5.551, 4.5, 12.635], [-1.388, 2.25, 12.635], [-2.775, 0.0, 11.684], [-6.939, 2.25, 11.684], [-4.163, 2.25, 10.719], [0.0, 0.0, 10.719], [-6.939, 2.25, 8.816], [-2.775, 0.0, 8.816], [-4.163, 2.25, 7.838], [0.0, 0.0, 7.838], [-5.551, 4.5, 7.0], [-1.388, 2.25, 7.0]]}, "structure_after_dft": {"cell_A": [[0.0, 4.5, 0.0], [-8.326, 0.0, 0.0], [0.0, 0.0, 28.915]], "symbols": ["Sn", "Sn", "Se", "Se", "Sn", "Sn", "Se", "Se", "In", "In", "Au", "Au", "In", "In", "In", "In", "Au", "Au", "In", "In", "In", "In", "Au", "Au", "In", "In"], "positions_A": [[-13.919, 4.206, 18.879], [-11.769, 6.332, 21.896], [-13.804, 4.492, 21.704], [-11.78, 6.696, 19.116], [-9.711, 4.091, 18.989], [-7.542, 6.366, 21.91], [-9.653, 4.502, 21.675], [-7.562, 6.723, 19.202], [-4.052, 2.219, 16.279], [0.048, 0.04, 16.302], [-1.345, 2.264, 15.396], [-5.535, -0.021, 15.543], [-2.775, 0.0, 14.543], [-6.939, 2.25, 14.543], [-5.551, 4.5, 12.612], [-1.388, 2.25, 12.612], [-2.775, 0.0, 11.697], [-6.939, 2.25, 11.697], [-4.163, 2.25, 10.721], [0.0, 0.0, 10.721], [-6.939, 2.25, 8.833], [-2.775, 0.0, 8.833], [-4.163, 2.25, 7.907], [0.0, 0.0, 7.907], [-5.551, 4.5, 6.961], [-1.388, 2.25, 6.961]]}}, {"contact_thickness": "12 planes", "contact_strains": [0.0414, -0.0251], "area_A2": 37.47, "weight": 0.5, "values": {"electron_barrier_eV": 0.646, "hole_barrier_eV": 0.899, "work_function_of_slab_underside_eV": 4.21, "vacuum_level_change_on_adding_sheet_eV": -0.146, "rigid_work_of_separation_J_per_m2": 0.673, "spacing_between_outer_planes_A": 2.646}, "largest_force_eV_per_A": 0.036, "structure_from_learned_potential": {"cell_A": [[0.0, 4.5, 0.0], [-8.326, 0.0, 0.0], [0.0, 0.0, 32.704]], "symbols": ["Sn", "Sn", "Se", "Se", "Sn", "Sn", "Se", "Se", "In", "In", "Au", "Au", "In", "In", "In", "In", "Au", "Au", "In", "In", "In", "In", "Au", "Au", "In", "In", "In", "In", "Au", "Au", "In", "In"], "positions_A": [[-5.557, -0.26, 22.606], [-3.408, 1.847, 25.675], [-5.424, -0.008, 25.488], [-3.357, 2.211, 22.88], [-1.307, -0.412, 22.797], [0.856, 1.887, 25.704], [-1.266, 0.011, 25.455], [0.835, 2.22, 22.982], [-4.031, 2.207, 20.07], [0.009, 0.055, 20.11], [-1.334, 2.279, 19.198], [-5.56, -0.034, 19.474], [-2.775, 0.0, 18.33], [-6.939, 2.25, 18.33], [-5.551, 4.5, 16.416], [-1.388, 2.25, 16.416], [-2.775, 0.0, 15.492], [-6.939, 2.25, 15.492], [-4.163, 2.25, 14.515], [0.0, 0.0, 14.515], [-6.939, 2.25, 12.649], [-2.775, 0.0, 12.649], [-4.163, 2.25, 11.678], [0.0, 0.0, 11.678], [-5.551, 4.5, 10.73], [-1.388, 2.25, 10.73], [0.0, 4.5, 8.816], [-4.163, 2.25, 8.816], [-5.551, 4.5, 7.838], [-1.388, 2.25, 7.838], [-6.939, 2.25, 7.0], [-2.775, 0.0, 7.0]]}, "structure_after_dft": {"cell_A": [[0.0, 4.5, 0.0], [-8.326, 0.0, 0.0], [0.0, 0.0, 32.704]], "symbols": ["Sn", "Sn", "Se", "Se", "Sn", "Sn", "Se", "Se", "In", "In", "Au", "Au", "In", "In", "In", "In", "Au", "Au", "In", "In", "In", "In", "Au", "Au", "In", "In", "In", "In", "Au", "Au", "In", "In"], "positions_A": [[-5.603, -0.283, 22.661], [-3.454, 1.842, 25.679], [-5.477, -0.001, 25.49], [-3.454, 2.212, 22.898], [-1.39, -0.389, 22.788], [0.78, 1.877, 25.684], [-1.325, 0.012, 25.476], [0.753, 2.228, 22.97], [-4.05, 2.219, 20.071], [0.035, 0.037, 20.087], [-1.349, 2.264, 19.176], [-5.537, -0.021, 19.333], [-2.775, 0.0, 18.33], [-6.939, 2.25, 18.33], [-5.551, 4.5, 16.398], [-1.388, 2.25, 16.398], [-2.775, 0.0, 15.48], [-6.939, 2.25, 15.48], [-4.163, 2.25, 14.533], [0.0, 0.0, 14.533], [-6.939, 2.25, 12.628], [-2.775, 0.0, 12.628], [-4.163, 2.25, 11.698], [0.0, 0.0, 11.698], [-5.551, 4.5, 10.734], [-1.388, 2.25, 10.734], [0.0, 4.5, 8.84], [-4.163, 2.25, 8.84], [-5.551, 4.5, 7.912], [-1.388, 2.25, 7.912], [-6.939, 2.25, 6.979], [-2.775, 0.0, 6.979]]}}], "run_times": ["starting structure from the learned potential PET-MAD, 2 runs (26 to 32 atoms): 25 to 27 s each on 16 vCPUs (AMD EPYC).", "r²SCAN+rVV10 relaxation in our DFT code, 2 runs (26 to 32 atoms): 66 to 177 s each on 16 vCPUs (AMD EPYC, Intel Xeon).", "r²SCAN+rVV10 single point in our DFT code, 2 runs (26 to 32 atoms): 102 to 162 s each on 16 vCPUs (AMD EPYC, Intel Xeon).", "r²SCAN+rVV10 single points on the whole and its two parts in our DFT code, 2 runs (26 to 32 atoms): 58 to 122 s each on 16 vCPUs (AMD EPYC, Intel Xeon)."]}